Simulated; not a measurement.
{"formula": "CoPt12In3", "space_group": "P4/mmm", "property": "Bader charges", "method": {"name": "r²SCAN, with Bader's analysis of the density", "program": "our DFT code", "known_error": "In our tests on over 100 crystals, our DFT code's and VASP's mean charges of an element differed by 0.01 e in the median, and by about 0.3 e at most, in perchlorates, where our DFT code's match a calculation with all the electrons."}, "notes": ["Sites are numbered by element in the order of the structure's list, and are given only where an element's atoms differ by 0.05 e or more.", "A Bader charge is not an oxidation state: in a salt it's usually smaller, and in an alloy it also counts how the atoms share the space.", "Our own script averages the atoms' charges, and gives any maximum of the density on a bond between two like atoms of a non-metal or metalloid to those atoms.", "Electrons between the atoms, as in an electride, count as an atom's unless the density has a maximum there.", "The values leave out spin–orbit coupling.", "The remaining notes are on the crystal's structure and ground state.", "r²SCAN puts the magnetic metals Cr, Fe and Co too low in energy beside many of their compounds, so one that has been made can seem unstable, most of all where that element is among its competing phases.", "r²SCAN can give a metal moments that are too large, or that the real one lacks, and can choose the wrong order."], "caution": "The crystal's structure or ground state is in some doubt; see the notes after the results.", "values": {"mean_charges_e": {"Co": 0.8, "Pt": -0.35, "In": 1.14}, "charges_of_unlike_sites_e": {"Pt1": -0.19, "Pt2": -0.39, "Pt3": -0.41, "Pt4": -0.33, "Pt5": -0.38}, "mean_basin_volumes_Å3": {"Co": 9.8, "Pt": 17.0, "In": 12.7}}, "structure": {"cell": {"a": 3.979, "c": 15.926}, "sites": [["Co", "1a", 0, 0, 0], ["Pt", "1c", 0.5, 0.5, 0], ["Pt", "1d", 0.5, 0.5, 0.5], ["Pt", "2h", 0.5, 0.5, 0.2452], ["Pt", "4i", 0, 0.5, 0.1167], ["Pt", "4i", 0, 0.5, 0.3727], ["In", "1b", 0, 0, 0.5], ["In", "2g", 0, 0, 0.2456]], "relaxed_in": "r²SCAN", "starting_structure": "a calculated one from the Alexandria database"}, "ground_state": {"method": "r²SCAN", "program": "our DFT code", "energy_above_hull_meV_per_atom": 8, "magnetic_order": "ferromagnetic", "kind_of_order_is_decided_in_this_method": false}, "notes_on_the_results": {"notes": ["The remaining notes are on the crystal's structure and ground state.", "The magnetic order is undecided, since the lowest states are too close to rank with confidence."]}, "run_times": {"this_property": ["Our DFT code, r²SCAN single point with Bader charges (16 atoms, 1,152 k-points, spin-polarised): 1.7 min on 16 vCPUs (AMD EPYC)."]}}